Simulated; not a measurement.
{"step": "H in the O vacancy → the vacancy + H on a nearby anion, in a cell of charge +1", "site": "a vacancy of O", "place": "2.0 Å into the amorphous HfO₂ from interface 1, amorphous HfO₂ under amorphous SiO₂", "stack": "amorphous HfO₂ on amorphous SiO₂", "series": ["the reactions of one O vacancy (at O114, a vacancy of O) in a stack of amorphous HfO₂ on amorphous SiO₂, by the reagent", "the step H in the O vacancy → the vacancy + H on a nearby anion, in a cell of charge +1, at the O vacancy of amorphous HfO₂ in a stack of amorphous HfO₂ on amorphous SiO₂, by its depth at interface 1, amorphous HfO₂ under amorphous SiO₂", "H in the O vacancy → the vacancy + H on a nearby anion, in a cell of charge +1, at the vacancy that O114 leaves in a stack of amorphous HfO₂ on amorphous SiO₂, and in stacks of the same bonding, by the share of Zr among Hf and Zr"], "model": "The clean cell has 225 atoms and is 11.0 × 11.0 Å in the plane. It repeats 12 Å of amorphous HfO₂ and 12 Å of amorphous SiO₂, with no vacuum. The periodic stack has 12 Å of amorphous HfO₂ and 12 Å of amorphous SiO₂, with two abrupt interfaces and no hydrogen. Both glasses were melted and quenched together, with walls to keep their cations from mixing, on the learned potential NEP89, and then annealed on the learned potential PET-MAD, while a restraint kept the layers from polarising along the normal. This one was chosen from 12 that r²SCAN relaxed, by their energies, gaps, built-in fields and odd coordinations. r²SCAN aged it by keeping whichever of 441 local disturbances lowered it, and relaxed its atoms and its period at a fixed area. It is one model of many possible local structures.", "method": "Plane-wave PAW DFT in our DFT code, with waves that fade out about a cutoff of 510 eV and end at 561, the one k-point (¼, ¼, ¼) and 0.01 eV of Gaussian smearing. A model of springs sketched routes for this step, with its possible partners and the sides from which they meet. A learned potential followed those, and proposed 4 routes. The meta-GGA r²SCAN took a single point at each one's top, and relaxed the ends of the lowest 3, with all atoms free in a fixed lattice. It ran a climbing-image nudged elastic band of five inner images on 1 of them. The screened hybrid HSE06 then relaxed that route's ends and band again. The values in the double range-separated hybrid HISS are single points on HSE06's structures. A charge's periodic images are removed by this study's own solution of Komsa and Pasquarello's model for layered dielectrics. A band edge is the bulk's in the same functional, lined up by the potential in its layer. Every functional's start, top and end were solved with a search for lower electronic states. This is one step at one site of one model, and another mechanism can be lower. The energies have no vibrations, tunnelling or temperature.", "known_errors": "Against 10 measured activation energies of H₂'s reaction with dangling bonds and of the H's loss, with zero-point terms, HSE06 was 0.35 eV off on average (16% of their size). That missed our marks, but beat predicting no change between like cases. The others' mean misses were: HISS 0.36 eV (17%), r²SCAN 0.39 eV (18%). At the Si and Ge of a channel, its barriers counted from H₂ in the gas were on average 0.33 eV too low (21%), and its energies to free an H atom 0.48 eV too high (18%). Some of the measured barriers count from H₂ dissolved in the oxide, which could move that first error by 0.1 eV (6%) either way. Those are all in Si, SiGe, SiC or SiO₂, and no other material's, passivant's or step's energy was checked. In 162 cases drawn at random, a wider search from another seed found a top over 0.1 eV lower in r²SCAN for 11, by up to 1.05 eV (65% of its barrier). In 124 cases, VASP's r²SCAN barrier on the same structures differed by 0.01 eV on average (0.9%).", "notes": ["In r²SCAN another route's end, with the products placed otherwise, lies 0.21 eV under this one's, so the barrier from there is that much higher.", "The two paths differ in whether Hf9–O204 changes, so some of the functionals' spread may come from that."], "conventions": "The reaction energy is the end's less the start's. Each is this route's own local minimum, with the reactants or the products side by side, and their lowest form can lie well under it. Atoms keep their numbers in the clean stack, but for added ones and the site's own H, which follow those, and z runs across the layers. Each near atom is given in one periodic image, so a bond may cross the cell's edge. An IAO charge is an atom's charge in our DFT code's intrinsic atomic orbitals. This thin cell's gap is wider than the bulk's, so it can hold a carrier on atoms that it would leave in a thick layer.", "bonds_in_HSE06": {"broken": ["Hf3–H226", "Hf9–O100", "Hf14–O50", "Hf25–H226", "Hf40–H226"], "formed": ["Hf9–O204", "Hf11–O69", "Hf20–O50", "O162–H226"]}, "barrier_eV": {"HSE06": 2.86, "HISS": 3.09, "r²SCAN": 2.89}, "reverse_barrier_eV": {"HSE06": 0.41, "HISS": 0.55, "r²SCAN": 0.3}, "reaction_energy_eV": {"HSE06": 2.45, "HISS": 2.54, "r²SCAN": 2.59}, "agreement_of_the_functionals": {"spread_of_the_barrier": "0.23 eV, or 8% of HSE06's barrier", "all_give_the_reaction_energy_one_sign": true}, "paths": {"HSE06": {"distance_along_it_angstrom": [0.0, 0.56, 1.38, 2.04, 2.69, 3.47, 4.22], "uncorrected_energy_eV": [0.0, 0.15, 1.31, 2.85, 2.58, 2.48, 2.42], "lengths_angstrom": {"Hf3–H226": [2.2, 2.26, 2.55, 2.85, 3.06, 3.13, 3.25], "Hf9–O100": [2.63, 2.69, 2.71, 2.71, 2.76, 2.86, 2.98], "Hf9–O204": [2.95, 2.92, 2.91, 2.91, 2.87, 2.77, 2.65], "Hf11–O69": [3.15, 3.1, 3.08, 3.08, 3.0, 2.88, 2.8], "Hf14–O50": [2.26, 2.29, 2.29, 2.31, 2.47, 2.74, 2.88], "Hf20–O50": [2.98, 2.86, 2.81, 2.78, 2.57, 2.34, 2.27], "Hf25–H226": [2.14, 2.35, 3.07, 3.58, 3.93, 4.23, 4.51], "Hf36–H226": [3.4, 3.15, 2.76, 2.72, 2.75, 2.78, 2.84], "Hf40–H226": [2.2, 2.15, 2.18, 2.43, 2.85, 3.4, 3.78], "O162–H226": [3.04, 2.75, 2.0, 1.23, 0.99, 0.98, 0.98]}}, "r²SCAN": {"distance_along_it_angstrom": [0.0, 0.57, 1.32, 2.07, 2.79, 3.52, 4.15], "uncorrected_energy_eV": [0.0, 0.16, 1.17, 2.87, 2.69, 2.6, 2.56], "lengths_angstrom": {"Hf3–H226": [2.18, 2.26, 2.51, 2.86, 3.05, 3.14, 3.24], "Hf9–O100": [2.61, 2.66, 2.66, 2.67, 2.75, 2.82, 2.92], "Hf11–O69": [3.12, 3.08, 3.05, 3.04, 2.94, 2.86, 2.79], "Hf14–O50": [2.26, 2.28, 2.3, 2.33, 2.57, 2.72, 2.84], "Hf20–O50": [2.96, 2.84, 2.77, 2.74, 2.46, 2.35, 2.29], "Hf25–H226": [2.13, 2.35, 3.01, 3.6, 3.94, 4.28, 4.51], "Hf36–H226": [3.41, 3.15, 2.78, 2.72, 2.74, 2.79, 2.84], "Hf40–H226": [2.21, 2.14, 2.16, 2.45, 2.88, 3.47, 3.77], "O162–H226": [3.03, 2.73, 2.07, 1.21, 0.99, 0.98, 0.98]}}}, "hydrogen's_vibrations_in_r²SCAN": {"moving_atoms_with_all_others_held": ["H226"], "harmonic_modes_per_cm": {"start": [790, 1108, 1230], "top": ["1100i", 953, 1142], "end": [614, 1093, 3323]}, "zero_point_energy_to_add_eV": {"barrier": {"H": -0.064, "D": -0.045}, "reverse_barrier": {"H": -0.182, "D": -0.129}, "reaction_energy": {"H": 0.118, "D": 0.083}}}, "rates": {"about": "Estimates as (kT/h) exp(−barrier/kT), with any zero-point term above, and with no entropy or tunnelling. They are for atoms that already lie as at that end, so the supply of a reactant isn't in them. A barrier under 0.15 eV has none, nor has a path with no top between its ends, or an end that is held or that lies over a dip. The isotope ratio is from the harmonic partition functions of the modes above. An error of 0.1 eV is a factor of 18 at 125 °C, and of 6 at 400 °C.", "forward at 125 °C": {"log10_per_second": {"HSE06": -22.5, "HISS": -25.4, "r²SCAN": -22.9}, "spread_in_decades": 2.9, "rate_over_that_with_D_for_every_moving_H": 1.8}, "forward at 400 °C": {"log10_per_second": {"HSE06": -7.8, "HISS": -9.5, "r²SCAN": -8.0}, "spread_in_decades": 1.7, "rate_over_that_with_D_for_every_moving_H": 1.6}, "reverse at 125 °C": {"log10_per_second": {"HSE06": 10.0, "HISS": 8.3}, "spread_in_decades": 1.7, "rate_over_that_with_D_for_every_moving_H": 5.0}, "reverse at 400 °C": {"log10_per_second": {"HSE06": 11.4, "HISS": 10.4}, "spread_in_decades": 1.0, "rate_over_that_with_D_for_every_moving_H": 2.7}}, "electrons_in_HSE06": {"gap of amorphous HfO₂, eV": 5.55, "start": {"iao_charges": {"H226": -0.34, "Hf36": 1.6, "Hf25": 1.44, "Hf3": 1.51, "Hf40": 1.67, "O162": -0.86}}, "top": {"iao_charges": {"H226": 0.11, "Hf36": 1.55, "Hf25": 1.33, "Hf3": 1.41, "Hf40": 1.51, "O162": -0.83}, "localised orbitals over the valence edge of amorphous HfO₂": [{"eV": 2.44, "spin": "both", "filling": 1.0, "largest_shares": {"H226": 0.32, "Hf40": 0.11, "Hf25": 0.1, "Hf3": 0.09}}, {"eV": 5.21, "spin": "both", "filling": 0.0, "largest_shares": {"Hf3": 0.13, "Hf25": 0.1, "Hf40": 0.1, "H226": 0.09}}]}, "end": {"iao_charges": {"H226": 0.4, "Hf36": 1.57, "Hf25": 1.16, "Hf3": 1.34, "Hf40": 1.5, "O162": -0.79}, "localised orbitals over the valence edge of amorphous HfO₂": [{"eV": 2.97, "spin": "both", "filling": 1.0, "largest_shares": {"Hf25": 0.25, "Hf40": 0.19, "Hf3": 0.18}}, {"eV": 5.54, "spin": "both", "filling": 0.0, "largest_shares": {"Hf3": 0.09, "Hf25": 0.06, "Hf40": 0.06, "Hf36": 0.04}}]}}, "ends_in_HSE06": {"start": [{"atom": "H226", "bonds_angstrom": {"Hf25": 2.137, "Hf3": 2.199, "Hf40": 2.201}, "bond_angles_degrees": [98.1, 112.1, 140.9]}, {"atom": "Hf36", "bonds_angstrom": {"O210": 1.934, "O44": 1.956, "O177": 2.084, "O179": 2.131, "O207": 2.218, "O88": 2.397}}, {"atom": "Hf25", "bonds_angstrom": {"O78": 1.983, "O64": 2.053, "O177": 2.099, "H226": 2.137, "O100": 2.205, "O220": 2.219, "O198": 2.226}}, {"atom": "Hf3", "bonds_angstrom": {"O78": 1.991, "O120": 2.006, "O80": 2.043, "O79": 2.058, "H226": 2.199, "O109": 2.222}}, {"atom": "Hf40", "bonds_angstrom": {"O46": 1.975, "O50": 2.003, "O222": 2.051, "H226": 2.201, "O198": 2.228, "O207": 2.373}}, {"atom": "O162", "bonds_angstrom": {"Si154": 1.621, "Hf24": 1.974}, "bond_angles_degrees": [134.3]}], "end": [{"atom": "H226", "bonds_angstrom": {"O162": 0.979}}, {"atom": "Hf36", "bonds_angstrom": {"O210": 1.954, "O44": 1.996, "O177": 2.06, "O179": 2.135, "O207": 2.163, "O88": 2.387}}, {"atom": "Hf25", "bonds_angstrom": {"O78": 1.983, "O64": 2.063, "O177": 2.14, "O100": 2.203, "O198": 2.328, "O220": 2.355}}, {"atom": "Hf3", "bonds_angstrom": {"O78": 2.035, "O79": 2.051, "O80": 2.054, "O120": 2.062, "O109": 2.219}}, {"atom": "Hf40", "bonds_angstrom": {"O46": 2.015, "O50": 2.035, "O222": 2.035, "O198": 2.147, "O207": 2.495}}, {"atom": "O162", "bonds_angstrom": {"H226": 0.979, "Si154": 1.69, "Hf24": 2.26}, "bond_angles_degrees": [107.9, 109.0, 135.6]}]}, "near_atoms_in_HSE06_angstrom": {"start": {"H226": [-0.38, 1.02, -1.32], "O162": [0.71, -0.6, 1.01], "Hf40": [0.65, 2.35, 0.11], "O222": [2.13, 1.07, -0.51], "O207": [-1.03, 1.56, 1.59], "Si154": [0.08, -1.16, 2.4], "O210": [-2.18, -1.5, -0.08], "Hf24": [2.39, -0.92, 0.04], "Hf36": [-2.51, -0.02, 1.11], "O80": [1.62, -1.29, -1.86], "Hf3": [0.06, -0.46, -2.89], "O44": [-1.49, -0.88, 2.54], "O177": [-2.96, 1.15, -0.55], "O79": [-0.84, -2.26, -2.49], "Hf25": [-2.04, 1.97, -2.25], "O197": [0.93, -0.45, 3.55], "O78": [-1.76, 0.28, -3.25], "O206": [0.3, -2.74, 2.45], "O198": [-1.02, 3.42, -0.91], "O191": [2.11, -2.99, -0.1], "O109": [1.59, 1.05, -3.47], "O50": [1.51, 3.44, -1.32], "Si136": [-1.6, 1.96, 3.09], "Hf20": [3.29, 1.24, -2.25], "O64": [-0.57, 2.8, -3.41], "O88": [-3.21, 1.42, 2.9], "O179": [-4.62, -0.29, 0.97], "Hf14": [-0.06, 4.61, -2.44], "O100": [-3.13, 3.88, -2.42], "O69": [3.8, 3.08, -3.08], "Hf9": [-2.96, 4.53, -4.97], "Hf11": [4.66, 3.62, -6.05], "O204": [-4.63, 3.94, -7.33]}, "top, those over 0.1 Å from the start": {"H226": [0.0, 0.0, 0.0], "O162": [0.62, -0.62, 0.86], "Hf24": [2.54, -0.94, -0.03], "Hf36": [-2.49, 0.08, 1.08], "O177": [-3.07, 1.26, -0.52], "O197": [0.97, -0.44, 3.43], "O50": [1.58, 3.35, -1.4]}, "end, those over 0.1 Å from the start": {"H226": [-0.15, -1.34, 0.29], "O162": [0.51, -1.03, 0.93], "Hf40": [0.65, 2.33, -0.01], "O222": [2.04, 0.88, -0.39], "O207": [-1.02, 1.45, 1.62], "Si154": [-0.07, -1.35, 2.48], "Hf24": [2.55, -1.02, -0.06], "O80": [1.53, -1.4, -1.85], "Hf3": [0.01, -0.4, -2.82], "O44": [-1.61, -0.97, 2.55], "O177": [-3.07, 1.2, -0.51], "O79": [-0.96, -2.18, -2.52], "Hf25": [-1.96, 1.97, -2.17], "O197": [0.92, -0.52, 3.42], "O78": [-1.81, 0.36, -3.32], "O206": [0.13, -2.9, 2.67], "O198": [-0.82, 3.59, -0.94], "O50": [1.9, 3.09, -1.43], "Hf20": [3.19, 1.37, -2.17], "Hf14": [-0.15, 4.73, -2.62], "O100": [-3.09, 3.86, -2.24], "O69": [3.9, 3.08, -3.25], "Hf9": [-3.01, 4.57, -5.12], "Hf11": [4.65, 3.56, -5.9], "O204": [-4.57, 3.97, -7.18]}}, "run_times": ["r²SCAN relaxation in our DFT code (225 atoms): 109 s on 16 vCPUs (AMD EPYC).", "r²SCAN single point with a search for lower states in our DFT code, 4 runs (225 atoms): 203 to 739 s each on 16 vCPUs (AMD EPYC, AMD EPYC 9755, Intel Xeon 6975P-C).", "sketches of the reaction's routes from a model of springs: 3 s on 2 vCPUs (AMD EPYC).", "searches for saddles and their ends with a learned potential, and not DFT (225 atoms): 31 s on one shared H100.", "r²SCAN single point in our DFT code, 4 runs (225 atoms): 69 to 501 s each on 16 vCPUs (AMD EPYC, Intel Xeon).", "r²SCAN relaxation of a reaction's end in our DFT code, 6 runs (225 atoms): 267 to 673 s each on 16 vCPUs (Intel Xeon, Intel Xeon 6975P-C, Intel Xeon Platinum 8488C).", "r²SCAN elastic band in our DFT code (225 atoms): 755 s on 16 vCPUs (AMD EPYC 9R45).", "HSE06 relaxation in our DFT code (225 atoms): 633 s on 16 vCPUs (AMD EPYC).", "HSE06 single point with a search for lower states in our DFT code (225 atoms): 48 s on one H200.", "HSE06 relaxation of a reaction's end in our DFT code, 2 runs (225 atoms): 574 to 1,265 s each on 16 vCPUs (Intel Xeon).", "HSE06 elastic band in our DFT code (225 atoms): 2,901 s on 32 vCPUs (Intel Xeon).", "HSE06 single point with a search for lower states in our DFT code, 3 runs (225 atoms): 1,229 to 1,713 s each on 32 vCPUs (AMD EPYC, Intel Xeon).", "HISS single point with a search for lower states in our DFT code, 3 runs (225 atoms): 1,635 to 4,016 s each on 32 vCPUs (AMD EPYC, Intel Xeon).", "HISS single point with a search for lower states in our DFT code (225 atoms): 75 s on one H200.", "r²SCAN displacements of hydrogen in our DFT code, 3 runs (225 atoms): 261 to 410 s each on 16 vCPUs (AMD EPYC 9755, Intel Xeon)."]}